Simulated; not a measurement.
{"series": "on several surfaces: first HfCl₄ binds at X–H and loses Cl as HCl; then NH₃ replaces the grafted group's Cl with NH₂, releasing HCl (three times); and in this step the grafted group loses NH₂ as NH₃ to another X–H", "what_changes": "the surface", "about": "These values are gathered from the members' own records, and the series may have further members that aren't given here. A pair of members is compared in the methods that have both. The methods disagree on it if two put it in opposite orders, each by more than any stated margin, and it's otherwise too close to tell if one is within that margin. Signs are counted likewise. A percentage is null where the mean size is within the margin. Agreement between methods doesn't show that they're right.", "quantities": [{"quantity": "the barrier from the lowest earlier minimum on the surface to the saddle, in eV", "methods_and_checks": ["Plane-wave PAW DFT on slabs in the DFT code, with no zero-point terms. A learned potential proposed the structures, r²SCAN+rVV10 converged them, and any other method is a single point on those. This sort of step hasn't been checked against measurements. Where 17 of our saddles' energies from the gas were set against experiments, mostly for small molecules on silicon and metals, r²SCAN+rVV10 was off by 0.38 eV on average (70% of their mean size), and too low in 16. On the same structures the error was 0.30 eV (55%) in rev-vdW-DF2, 0.28 eV (51%) in RPBE. RPBE has no dispersion term, so can put a state that dispersion binds, as it does a large adsorbed molecule, far too high. The methods' agreement is therefore also counted without it."], "members": [{"member": "AlN(10-10), with one NH₂ on each top Al and one H on each top N", "note": "Its own record lists a doubt. Its largest rise ends at a product far above its lowest.", "r²SCAN+rVV10": 0.49, "HSE06-D3(BJ)": 0.46, "rev-vdW-DF2": 0.45, "RPBE": 0.62, "ωB97M-V": 0.64}, {"member": "β-Si₃N₄(0001) with 6.0 NH₂ and 6.0 NH per nm²", "r²SCAN+rVV10": 0.29, "HSE06-D3(BJ)": 0.32, "rev-vdW-DF2": 0.28, "RPBE": 0.28, "ωB97M-V": 0.35}], "agreement": {"margin": 0.03, "all methods but RPBE": {"on_each_member's_sign": {"agree": 2, "disagree": 0}, "on_each_pair's_order": {"agree": 1, "disagree": 0}}, "all methods": {"on_each_member's_sign": {"agree": 2, "disagree": 0}, "on_each_pair's_order": {"agree": 1, "disagree": 0}}, "HSE06-D3(BJ) against r²SCAN+rVV10": {"on_each_member's_sign": {"agree": 2, "disagree": 0}, "on_each_pair's_order": {"agree": 1, "disagree": 0}, "mean_difference": 0.0, "mean_absolute_difference_as_percent_of_the_mean_size": 7.7, "mean_absolute_difference_in_changes_between_members_as_percent_of_their_mean_size": 30.0}, "rev-vdW-DF2 against r²SCAN+rVV10": {"on_each_member's_sign": {"agree": 2, "disagree": 0}, "on_each_pair's_order": {"agree": 1, "disagree": 0}, "mean_difference": -0.025, "mean_absolute_difference_as_percent_of_the_mean_size": 6.4, "mean_absolute_difference_in_changes_between_members_as_percent_of_their_mean_size": 15.0}, "ωB97M-V against r²SCAN+rVV10": {"on_each_member's_sign": {"agree": 2, "disagree": 0}, "on_each_pair's_order": {"agree": 1, "disagree": 0}, "mean_difference": 0.105, "mean_absolute_difference_as_percent_of_the_mean_size": 26.9, "mean_absolute_difference_in_changes_between_members_as_percent_of_their_mean_size": 45.0}, "RPBE against r²SCAN+rVV10": {"on_each_member's_sign": {"agree": 2, "disagree": 0}, "on_each_pair's_order": {"agree": 1, "disagree": 0}, "mean_difference": 0.06, "mean_absolute_difference_as_percent_of_the_mean_size": 17.9, "mean_absolute_difference_in_changes_between_members_as_percent_of_their_mean_size": 70.0}}}, {"quantity": "the largest rise on the whole way from the reactants to the products, any desorption included, in eV", "methods_and_checks": ["Plane-wave PAW DFT on slabs in the DFT code, with no zero-point terms. A learned potential proposed the structures, r²SCAN+rVV10 converged them, and any other method is a single point on those. This sort of step hasn't been checked against measurements. Where 17 of our saddles' energies from the gas were set against experiments, mostly for small molecules on silicon and metals, r²SCAN+rVV10 was off by 0.38 eV on average (70% of their mean size), and too low in 16. On the same structures the error was 0.30 eV (55%) in rev-vdW-DF2, 0.28 eV (51%) in RPBE. RPBE has no dispersion term, so can put a state that dispersion binds, as it does a large adsorbed molecule, far too high. The methods' agreement is therefore also counted without it."], "members": [{"member": "AlN(10-10), with one NH₂ on each top Al and one H on each top N", "note": "Its own record lists a doubt. Its largest rise ends at a product far above its lowest.", "r²SCAN+rVV10": 1.5, "HSE06-D3(BJ)": 1.45, "rev-vdW-DF2": 1.36, "RPBE": 0.94, "ωB97M-V": 1.57}, {"member": "β-Si₃N₄(0001) with 6.0 NH₂ and 6.0 NH per nm²", "r²SCAN+rVV10": 0.39, "HSE06-D3(BJ)": 0.35, "rev-vdW-DF2": 0.33, "RPBE": 0.28, "ωB97M-V": 0.37}], "agreement": {"margin": 0.03, "all methods but RPBE": {"on_each_member's_sign": {"agree": 2, "disagree": 0}, "on_each_pair's_order": {"agree": 1, "disagree": 0}}, "all methods": {"on_each_member's_sign": {"agree": 2, "disagree": 0}, "on_each_pair's_order": {"agree": 1, "disagree": 0}}, "HSE06-D3(BJ) against r²SCAN+rVV10": {"on_each_member's_sign": {"agree": 2, "disagree": 0}, "on_each_pair's_order": {"agree": 1, "disagree": 0}, "mean_difference": -0.045, "mean_absolute_difference_as_percent_of_the_mean_size": 4.8, "mean_absolute_difference_in_changes_between_members_as_percent_of_their_mean_size": 0.9}, "rev-vdW-DF2 against r²SCAN+rVV10": {"on_each_member's_sign": {"agree": 2, "disagree": 0}, "on_each_pair's_order": {"agree": 1, "disagree": 0}, "mean_difference": -0.1, "mean_absolute_difference_as_percent_of_the_mean_size": 10.6, "mean_absolute_difference_in_changes_between_members_as_percent_of_their_mean_size": 7.2}, "ωB97M-V against r²SCAN+rVV10": {"on_each_member's_sign": {"agree": 2, "disagree": 0}, "on_each_pair's_order": {"agree": 1, "disagree": 0}, "mean_difference": 0.025, "mean_absolute_difference_as_percent_of_the_mean_size": 4.8, "mean_absolute_difference_in_changes_between_members_as_percent_of_their_mean_size": 8.1}, "RPBE against r²SCAN+rVV10": {"on_each_member's_sign": {"agree": 2, "disagree": 0}, "on_each_pair's_order": {"agree": 1, "disagree": 0}, "mean_difference": -0.335, "mean_absolute_difference_as_percent_of_the_mean_size": 35.4, "mean_absolute_difference_in_changes_between_members_as_percent_of_their_mean_size": 40.5}}}, {"quantity": "the reaction energy, in eV", "methods_and_checks": ["Plane-wave PAW DFT on slabs in the DFT code, with no zero-point terms. A learned potential proposed the structures, r²SCAN+rVV10 converged them, and any other method is a single point on those. This sort of step hasn't been checked against measurements. Where 17 of our saddles' energies from the gas were set against experiments, mostly for small molecules on silicon and metals, r²SCAN+rVV10 was off by 0.38 eV on average (70% of their mean size), and too low in 16. On the same structures the error was 0.30 eV (55%) in rev-vdW-DF2, 0.28 eV (51%) in RPBE. RPBE has no dispersion term, so can put a state that dispersion binds, as it does a large adsorbed molecule, far too high. The methods' agreement is therefore also counted without it."], "members": [{"member": "AlN(10-10), with one NH₂ on each top Al and one H on each top N", "note": "Its own record lists a doubt. Its largest rise ends at a product far above its lowest.", "r²SCAN+rVV10": -0.21, "HSE06-D3(BJ)": -0.3, "rev-vdW-DF2": -0.22, "RPBE": -0.26, "ωB97M-V": -0.25}, {"member": "β-Si₃N₄(0001) with 6.0 NH₂ and 6.0 NH per nm²", "r²SCAN+rVV10": -0.05, "HSE06-D3(BJ)": -0.06, "rev-vdW-DF2": -0.12, "RPBE": -0.62, "ωB97M-V": -0.11}], "agreement": {"margin": 0.03, "all methods but RPBE": {"on_each_member's_sign": {"agree": 2, "disagree": 0}, "on_each_pair's_order": {"agree": 1, "disagree": 0}}, "all methods": {"on_each_member's_sign": {"agree": 2, "disagree": 0}, "on_each_pair's_order": {"agree": 0, "disagree": 1}}, "HSE06-D3(BJ) against r²SCAN+rVV10": {"on_each_member's_sign": {"agree": 2, "disagree": 0}, "on_each_pair's_order": {"agree": 1, "disagree": 0}, "mean_difference": -0.05, "mean_absolute_difference_as_percent_of_the_mean_size": 38.5, "mean_absolute_difference_in_changes_between_members_as_percent_of_their_mean_size": 50.0}, "rev-vdW-DF2 against r²SCAN+rVV10": {"on_each_member's_sign": {"agree": 2, "disagree": 0}, "on_each_pair's_order": {"agree": 1, "disagree": 0}, "mean_difference": -0.04, "mean_absolute_difference_as_percent_of_the_mean_size": 30.8, "mean_absolute_difference_in_changes_between_members_as_percent_of_their_mean_size": 37.5}, "ωB97M-V against r²SCAN+rVV10": {"on_each_member's_sign": {"agree": 2, "disagree": 0}, "on_each_pair's_order": {"agree": 1, "disagree": 0}, "mean_difference": -0.05, "mean_absolute_difference_as_percent_of_the_mean_size": 38.5, "mean_absolute_difference_in_changes_between_members_as_percent_of_their_mean_size": 12.5}, "RPBE against r²SCAN+rVV10": {"on_each_member's_sign": {"agree": 2, "disagree": 0}, "on_each_pair's_order": {"agree": 0, "disagree": 1}, "mean_difference": -0.31, "mean_absolute_difference_as_percent_of_the_mean_size": 238.5, "mean_absolute_difference_in_changes_between_members_as_percent_of_their_mean_size": 325.0}}}]}